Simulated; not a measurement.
{"formula": "KCr3Se3", "space_group": "P6_3/m", "property": "refractive index and optical absorption", "method": {"name": "r²SCAN by independent particles, moved to HSE06's gap, without excitons, local fields, phonons or spin–orbit coupling", "program": "dft", "known_error": "We have no test on magnets, and in our tests on 54 other crystals with direct gaps over 1.2 eV, it missed the refractive index measured below the gap by 3% on average."}, "notes": ["In a magnet one shift for all transitions is crude, and those within an ion's own shell, which colour many such crystals, are missing.", "HSE06 can open a false gap in a magnetic chalcogenide, pnictide or intermetallic compound of V, Cr, Fe, Co or Ni that is really a metal, or make a real gap far too wide: in one of our tests three times the measured one.", "The onsets share the error of HSE06's gap. In our tests on 44 magnetic insulators of 3d metals, HSE06 missed the measured gap, mostly an edge of absorption, by 0.7 eV on average, and was usually too wide.", "The remaining notes are on the crystal's structure and ground state.", "r²SCAN can choose the wrong magnetic order, or give one to a crystal that really has none.", "r²SCAN puts the magnetic metals Cr, Fe and Co too low in energy beside many of their compounds, so this crystal's energy above the hull may be too high."], "caution": "The crystal's structure or ground state is in some doubt; see the notes after the results.", "values": {"refractive_index_at_long_wavelengths": 2.75, "electronic_permittivity": 7.55, "refractive_index_at_589_nm": 2.54, "refractive_index_at_589_nm_by_polarisation": {"across c": 2.76, "along c": 2.3}, "birefringence_at_long_wavelengths": 0.427, "birefringence_at_589_nm": 0.466, "abbe_number": null, "onset_of_direct_absorption_at_1_per_μm_eV": 1.66, "onset_above_band_gap_eV": 0.0, "onset_of_direct_absorption_at_10_per_μm_eV": 1.8, "direct_absorption_at_589_nm_per_μm": 15, "efficiency_of_an_ideal_solar_cell_0.5_μm_thick_by_direct_absorption_percent": 29.6}, "structure": {"cell": {"a": 9.083, "c": 4.52}, "sites": [["K", "2c", "1/3", "2/3", 0.25], ["Cr", "6h", 0.0365, 0.2063, 0.25], ["Se", "6h", 0.3487, 0.2866, 0.25]], "relaxed_in": "r²SCAN", "starting_structure": "a guess, made by putting other elements into another crystal's structure, and relaxing or resizing it with learned potentials"}, "ground_state": {"method": "r²SCAN", "program": "dft", "energy_above_hull_meV_per_atom": 8, "magnetic_order": "antiferromagnetic"}, "notes_on_the_results": {"notes": ["Every transition is moved up by 0.78 eV, which makes the least direct gap 1.66 eV, as in HSE06. That is also its band gap, to within 0.02 eV.", "The transition across r²SCAN's least direct gap, at M, is weak: its Kane energy 2|p|²/m is 0.14 eV, as a mean over polarisations (0.21 across c and 0.00 along c). The first transition at that point whose mean Kane energy is 1 eV or more lies 2.51 eV higher.", "Some polarisation reaches 1 per μm at 1.66 eV, and at 1.75 eV all of them do, a spread of 0.10 eV. By axis, it is first reached at 1.66 eV across c and 1.75 eV along c.", "Up to 9 eV, the mean ε₂, smoothed by 0.1 eV, has 5 peaks, of which the lowest in energy and the most prominent are 6.1 at 1.9 eV, 8.3 at 3.0 eV, 8.5 at 5.2 eV and 5.7 at 7.5 eV.", "Light of 589 nm lies above the direct gap, so the index there is the real part of a complex one, which we haven't tested and which can change fast with the wavelength. The mean index doesn't rise from 656 nm to 486, where it is 3.32 and 3.14, so it has no Abbe number.", "Sunlight (AM1.5G) offers 24.0 mA/cm² above the band gap of 1.65 eV, of which a film 500 nm thick on a mirror, with no reflection at its front, absorbs 23.8. With only the radiative loss of a perfect absorber with that gap, a film's efficiency would be 29.6%.", "The remaining notes are on the crystal's structure and ground state.", "Without a U, the gap in r²SCAN of a compound with moments on an open d shell can be several times too narrow."]}, "run_times": {"this_property": ["HSE06 single point with band energies (14 atoms, 45 k-points, bands at 2 k-points, spin-polarised): 1.9 min on 16 vCPUs (Intel Xeon).", "r²SCAN single point with independent-particle optics (14 atoms, 128 k-points, 190 bands, k·p interpolation between the k-points, spin-polarised): 5.8 min on 4 vCPUs (Intel Xeon).", "r²SCAN single point with independent-particle optics (14 atoms, 128 k-points, 1 k-point for the optics, 51 empty bands, spin-polarised): 4.6 min on 4 vCPUs (Intel Xeon).", "Together these used 73 vCPU-minutes."]}}